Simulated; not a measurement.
{"formula": "ErAl2", "space_group": "Fd-3m", "property": "surface energy and work function", "of": {"face": "(1 0 0)", "terminations": ["2 Al, with Er at 0.97 Å beneath it as cut", "Er, with 2 Al at 0.97 Å beneath it as cut"]}, "method": {"name": "r²SCAN on a slab", "program": "our DFT code", "known_error": "In our r²SCAN tests, work functions were 0.2 eV too low on average and up to 0.7 (37 faces of 16 crystals), and five elements' mean surface energies within 21% of measurement; compounds' are untested."}, "notes": ["The surface stress is rough: in our test on one face of a metal, it went from 0.8 to 1.9 N/m with the mesh and the thickness.", "The cut breaks 33.0 Er–Al (3.23 Å), 13.2 Al–Al (2.75 Å) and 6.6 Er–Er (3.37 Å) bonds per nm², for the two new faces together.", "The slab's two sides differ, so its energy and stress are their means, and any pair of numbers is in the order of the terminations.", "The slab is bare and stoichiometric. A learned potential (PET-OMat) chose its cut and starting positions, from which r²SCAN relaxed it, with its middle held. A reconstruction may have been missed, and no other thickness was tried.", "The remaining notes are on the crystal's structure and ground state.", "Er is calculated as trivalent, with its 4f electrons held in the core, so their moment and levels are left out. Its PAW file is pslibrary's, regenerated with an added f projector that was set by agreement with VASP."], "caution": "The crystal's structure or ground state is in some doubt; see the notes after the results.", "structure": {"origin_choice": 2, "cell": {"a": 7.78}, "sites": [["Er", "8a", 0.125, 0.125, 0.125], ["Al", "16d", 0.5, 0.5, 0.5]], "relaxed_in": "r²SCAN", "starting_structure": "a calculated one from the Materials Project", "slab": {"atoms": 24, "thickness_A": 15.6, "surface_cell": {"a": 5.5, "b": 5.5, "gamma": 90.0}}}, "values": {"mean_surface_energy_J_per_m2": 1.62, "work_function_eV": [4.2, 3.03], "mean_tensile_surface_stress_averaged_over_directions_N_per_m": 1.5, "outer_atoms_move_out_from_slab_middle_A": [{"Al": -0.07}, {"Er": -0.1}]}, "ground_state": {"method": "r²SCAN", "program": "our DFT code", "energy_above_hull_meV_per_atom": 0, "magnetic_order_without_4f_moments": "none"}, "notes_on_the_results": {"notes": ["Another cut of this face gives 1.54 J/m².", "The remaining notes are on the crystal's structure and ground state.", "Learned potentials relaxed some other structures of this formula and put them higher, and DFT didn't calculate them, so one may still be lower."]}, "run_times": {"this_property": ["The learned potential PET-OMat, first guess at the structure, which DFT may not use (6 atoms): 10 s on 4 vCPUs (AMD EPYC).", "The learned potential PET-OMat, screening and relaxations of candidate slabs, 3 runs (at most 112 atoms): from 33 s (1 face) to 1.8 min (7 faces) on 16 vCPUs (AMD EPYC), summing to 3.0 min.", "Our DFT code, r²SCAN relaxation in a fixed cell, 6 runs (cell with vacuum): from 16 s (18 atoms, 49 k-points, 4 steps) to 87 s (36 atoms, 28 k-points, 4 steps) on 16 vCPUs (Intel Xeon), summing to 4.9 min.", "Our DFT code, r²SCAN single point, 8 runs: from 13 s (18 atoms, 100 k-points, cell with vacuum) to 2.0 min (36 atoms, 60 k-points, cell with vacuum) on 16 vCPUs (Intel Xeon), summing to 6.7 min.", "Our DFT code, r²SCAN single point, 3 runs (6 atoms): from 48 s (1,700 k-points) to 77 s (1,680 k-points) on 4 vCPUs (Intel Xeon), summing to 3.0 min.", "Together these used 4.1 vCPU-hours.", "These runs were for 6 cuts of its faces together."]}}